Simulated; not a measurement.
{"formula": "Sc6Ni16Ga7", "space_group": "Fm-3m", "property": "electric field gradients and quadrupole couplings", "method": {"name": "r²SCAN", "program": "our DFT code", "known_error": "In our tests on 74 crystals, 83 quadrupole couplings of various elements lay typically 10% from the measured ones, and within 25% four times in five, though small ones can be far off."}, "notes": ["The gradients are for atoms at rest. Vzz is the tensor's principal value of largest size. A coupling is the size of eQVzz/h, for the isotope's tabulated quadrupole moment Q (Stone, IAEA, INDC(NDS)-0833, 2021). A site's number counts its element's sites in the structure's order."], "caution": "Some of these results are doubtful; see the notes after them.", "values": {"sites": {"Sc": {"Vzz_1e21_V_per_m2": 2.2, "asymmetry": 0.0, "isotope": "45Sc", "quadrupole_coupling_size_MHz": 11.7, "highest_NQR_line_MHz": 2.51}, "Ni1": {"Vzz_1e21_V_per_m2": -0.73, "asymmetry": 0.0, "isotope": "61Ni", "quadrupole_coupling_size_MHz": 2.86, "highest_NQR_line_MHz": 1.43}, "Ni2": {"Vzz_1e21_V_per_m2": 1.41, "asymmetry": 0.0, "isotope": "61Ni", "quadrupole_coupling_size_MHz": 5.54, "highest_NQR_line_MHz": 2.77}, "Ga1": {"Vzz_1e21_V_per_m2": 0.0}, "Ga2": {"Vzz_1e21_V_per_m2": -5.11, "asymmetry": 0.26, "Vzz_axis": "along ⟨100⟩", "isotope": "69Ga", "quadrupole_coupling_size_MHz": 21.1, "highest_NQR_line_MHz": 10.7}}}, "structure": {"cell": {"a": 11.603}, "sites": [["Sc", "24e", 0.2837, 0, 0], ["Ni", "32f", 0.1216, 0.1216, 0.1216], ["Ni", "32f", 0.3294, 0.3294, 0.3294], ["Ga", "4a", 0, 0, 0], ["Ga", "24d", 0, 0.25, 0.25]], "relaxed_in": "r²SCAN", "starting_structure": "a guess, made by putting other elements into another crystal's structure, and relaxing or resizing it with learned potentials"}, "ground_state": {"method": "r²SCAN", "program": "our DFT code", "energy_above_hull_meV_per_atom": 0, "magnetic_order": "none"}, "notes_on_the_results": {"notes": ["By Löwdin's projections, Ga2's p orbital along the axis of Vzz holds 0.98 electrons, and the two across it 0.97 each on average. These counts move charge from anions to cations, so they compare only between sites with like neighbours, and to about 0.03 electron. In our tests an imbalance of under 0.2 electron followed the gradient poorly.", "The gradient at Ni1 and Ni2 is less sure than the known error says. In our repeats of gradients over 0.3 × 10²¹ V/m² that passed our other checks, our DFT code's and VASP's sizes differed by over a quarter at 17 of 48 sites of Ni and 12 of 44 of Ir, against 4% of all others.", "At Sc, Ni1 and Ni2, a coarser mesh of k-points may change the gradient by up to a quarter, or by 0.04 × 10²¹ V/m² where it is small."]}, "run_times": {"this_property": ["Our DFT code, r²SCAN single point with electric field gradients (29 atoms, 7×7×7 k-mesh): 41 s on 16 vCPUs (Intel Xeon).", "Our DFT code, r²SCAN single point with electric field gradients (29 atoms, 5×5×5 k-mesh): 27 s on 4 vCPUs (AMD EPYC).", "Our DFT code, r²SCAN single point (29 atoms, 6×6×6 k-mesh): 1.9 min on 4 vCPUs (Intel Xeon).", "Together these used 20 vCPU-minutes."]}}